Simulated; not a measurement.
{"material": "amorphous SiO₂/largely crystalline HfO₂ with an oxide layer of Ge, at 3.6×10¹⁴ cations/cm²", "family": "thinner and thicker dipole layers between amorphous silica and largely crystalline hafnia", "design": {"dopant": "Ge", "codopant": null, "share": 50, "cations": 4}, "added_cations_1e14_per_cm2": {"Ge": 3.63}, "method": "Learned potentials made this structure. NEP89 quenched the two films, and PET-MAD relaxed them, and then, with every mass set to 25 u, melted the middle of the stack at 5000 K, held it at 3200 K for 4.5 ps, cooled it to 1400 K in 9 ps and then to 100 K, and relaxed it. r²SCAN at 500 eV (PAW, Γ point, dipole correction) then relaxed it for up to 12 steps, towards 0.12 eV/Å. Atoms tagged 0 stayed where the potentials put them, and those tagged 2 moved as one body. The undoped stacks' and crystalline oxides' values were calculated beforehand in the DFT code, with the same PAW files. A threshold shift is the vacuum step of a blank, which is the same stack with a layer of HfO₂, less this stack's. The blank's layer has as many cations as this one. What HSE06 adds to the blank is taken from a blank with eight. No cell was tested for whether bonds still join the silica to the hafnia.", "check_against_measurements": "At this dose the method failed its check. With La, Al and Y, mean shifts from the blank were 0.165 V off, where predicting no shift gives 0.166, though the three came out in the measured order. From the stack with no layer, which wasn't the check's zero, they were 0.05 V off. The measured values were interpolated or scaled from other doses, and the other elements and quantities are unchecked at this one. No measured shift was compared for Ge.", "limits": "There is no silicon channel, gate metal or fixed charge, and the layer was put at the interface by hand. The potentials have no explicit long-range electrostatics. PET-MAD's energies favour large dipoles more than r²SCAN's do, so it probably exaggerates differences between layers. The slab's free faces can set its gap. The melt's height is fixed by an assumed volume for each oxide, which the added thickness mostly repeats.", "note": "This is one small glass. Its step scatters from glass to glass by 0.6 to 1.2 V, depending on the layer, so only the mean of many is a prediction. A state's shares are as the DFT code divides it among the atoms, and another division would give other shares.", "zero_of_the_shifts": "The blank only adds HfO₂ to HfO₂, which should shift nothing, yet its vacuum step lies 0.21 ± 0.05 V from that of the stack with no layer, for an unknown cause. So the zero of these shifts is unsure by about that much, and those from the blank were mostly more negative than the measured ones.", "threshold_shift_of_all_cells_V": {"mean": 0.013, "standard_error": 0.075, "cells": 125, "mean_from_the_stack_with_no_layer": 0.232}, "left_out_of_the_mean_because": "the gap was under 0.2 eV", "r2SCAN": {"vacuum_step_hafnia_less_silica_eV": -1.555, "slab_gap_eV": 0.03, "highest_filled_state_shares": {"O": 0.96, "Si": 0.01, "Hf": 0.03, "Ge": 0.0}, "lowest_empty_state_shares": {"O": 0.96, "Si": 0.0, "Hf": 0.04, "Ge": 0.0}, "threshold_shift_V": -0.083, "largest_force_left_eV_per_angstrom": 0.365, "dopants": {"Ge": {"effective_coordination_number": 3.56, "oxygen_bond_angstrom": 1.777, "share_of_its_oxygens_on_Si": 0.21, "share_of_its_oxygens_on_Hf": 0.79}}, "Si_O_Si_bridges": 44, "oxygens_on_one_Si": 8, "O_O_bonds": 0}, "structure_from_the_learned_potentials": {"cell_angstrom": [10.5, 10.5, 28.0], "elements": "O O Si O Si O Si O O O O Si O Si O O Si O O O O O O Si O O O O Si O O O Si Si Si O O Si O O Si O Si O O Si Si O O Si O Si Si O Si Si O O O O O O O O O O O Si O O Si Si O O Hf Hf O O O Hf Hf O O O O Hf Hf O Hf O Hf Hf O O O O O O O Hf Hf O O O O O O O O O Hf Hf O O O Hf Hf O O Hf O Hf O O O O Hf O Hf Hf O Hf Hf O O O O O Hf O Hf O O O O O O O O Ge Ge O Ge O O Ge", "tags": "000011001110110101010000001100001000010110110011101011110100011001001010111221221112122122212111212211112111122112121222212221112221122212121221111111111111", "positions_angstrom": [[2.664, 7.051, 7.595], [5.564, 3.476, 8.067], [6.219, 0.589, 7.097], [2.446, 10.055, 9.007], [3.942, 3.505, 11.82], [9.673, 10.404, 9.492], [6.163, 3.412, 6.566], [1.375, 8.033, 5.563], [6.922, 9.624, 13.319], [6.513, 6.61, 10.018], [8.668, 6.619, 12.664], [8.824, 4.387, 7.384], [4.749, 3.687, 13.209], [3.423, 0.904, 12.651], [7.292, 1.156, 8.209], [0.31, 5.392, 11.472], [5.41, 6.345, 6.073], [3.939, 7.129, 9.926], [6.736, 7.254, 5.764], [0.958, 8.822, 10.672], [0.376, 8.959, 7.814], [8.032, 5.595, 8.064], [9.531, 3.603, 8.625], [0.558, 3.048, 8.647], [3.46, 4.846, 8.645], [6.916, 9.828, 6.362], [4.936, 0.376, 12.402], [7.125, 10.411, 10.669], [0.179, 8.973, 6.216], [4.008, 6.889, 5.379], [3.392, 2.081, 8.667], [5.607, 4.732, 5.749], [1.053, 3.951, 11.519], [7.649, 8.38, 6.554], [3.836, 6.4, 8.522], [9.908, 4.815, 6.244], [5.872, 1.86, 6.1], [1.406, 8.999, 12.29], [5.21, 6.528, 7.671], [0.0, 9.203, 13.099], [8.943, 2.77, 11.964], [7.77, 8.082, 8.165], [5.252, 7.136, 10.875], [9.06, 6.651, 10.125], [9.162, 8.438, 5.917], [3.307, 0.58, 8.044], [7.814, 6.778, 9.114], [2.316, 7.926, 13.111], [0.058, 2.929, 12.286], [0.934, 4.253, 6.138], [2.515, 4.315, 12.11], [4.21, 3.451, 8.931], [8.187, 0.684, 9.683], [3.164, 1.623, 14.073], [0.722, 9.638, 9.277], [6.177, 9.934, 11.951], [0.987, 2.714, 5.517], [4.745, 3.724, 10.446], [1.383, 4.032, 7.668], [1.86, 5.415, 5.505], [4.829, 0.07, 7.793], [1.214, 3.212, 10.076], [8.611, 1.972, 10.583], [2.594, 0.757, 6.59], [7.766, 3.491, 6.585], [3.297, 2.05, 11.529], [0.278, 0.039, 5.709], [2.464, 6.873, 5.975], [5.459, 8.617, 11.359], [0.528, 1.597, 7.898], [9.224, 5.721, 11.444], [1.073, 1.298, 6.368], [2.607, 6.554, 16.571], [7.793, 7.16, 19.126], [8.648, 9.046, 18.558], [2.48, 8.764, 22.201], [1.01, 8.767, 20.807], [4.289, 8.784, 16.306], [8.981, 8.775, 20.6], [2.482, 1.762, 22.2], [6.348, 9.239, 15.26], [10.338, 10.386, 18.886], [4.971, 7.195, 18.78], [1.335, 0.015, 22.621], [9.352, 3.534, 18.955], [2.482, 5.26, 22.198], [10.398, 3.513, 21.085], [10.364, 5.319, 17.028], [7.735, 5.265, 22.185], [3.78, 7.012, 22.57], [5.144, 7.014, 21.095], [1.069, 10.338, 17.227], [3.778, 0.013, 22.576], [7.2, 5.48, 17.338], [1.423, 8.878, 15.702], [5.005, 6.062, 12.034], [8.981, 1.764, 20.603], [2.269, 10.359, 12.303], [1.013, 5.262, 20.802], [5.142, 0.014, 21.097], [3.214, 3.521, 14.738], [8.386, 2.097, 13.309], [7.661, 0.184, 18.619], [3.947, 3.024, 16.419], [3.727, 8.768, 20.614], [1.243, 3.997, 14.874], [10.33, 6.913, 18.966], [0.155, 0.955, 15.832], [5.956, 2.695, 18.503], [6.257, 8.765, 20.801], [5.146, 3.513, 21.094], [7.852, 2.115, 18.64], [5.216, 7.665, 14.326], [6.259, 1.762, 20.808], [8.87, 4.687, 14.668], [10.4, 7.014, 21.083], [3.881, 8.961, 18.276], [9.032, 7.017, 22.553], [6.589, 0.012, 22.619], [7.734, 8.765, 22.186], [8.985, 5.266, 20.6], [3.154, 7.632, 14.989], [1.334, 3.514, 22.621], [9.03, 0.017, 22.563], [3.731, 1.761, 20.614], [1.927, 8.633, 18.28], [9.816, 8.642, 14.84], [5.776, 0.527, 15.978], [7.736, 1.763, 22.19], [10.396, 0.017, 21.088], [3.779, 3.51, 22.57], [4.76, 1.474, 17.37], [8.939, 5.418, 18.49], [6.259, 5.265, 20.8], [6.59, 3.518, 22.616], [1.337, 7.011, 22.616], [4.959, 10.474, 18.948], [9.029, 3.516, 22.556], [0.92, 7.223, 17.2], [3.731, 5.26, 20.614], [8.881, 1.458, 15.17], [1.013, 1.765, 20.805], [6.591, 7.016, 22.614], [8.037, 7.527, 14.992], [6.902, 8.485, 17.154], [3.848, 5.59, 14.596], [8.432, 4.298, 11.59], [2.914, 0.475, 17.5], [8.187, 2.347, 16.714], [7.819, 6.028, 14.109], [5.348, 5.923, 13.738], [9.865, 8.676, 16.971], [10.48, 5.072, 15.273], [8.358, 10.075, 15.315], [0.264, 6.787, 15.015], [6.494, 6.957, 17.943]]}, "structure_after_r2SCAN": {"cell_angstrom": [10.5, 10.5, 28.0], "elements": "O O Si O Si O Si O O O O Si O Si O O Si O O O O O O Si O O O O Si O O O Si Si Si O O Si O O Si O Si O O Si Si O O Si O Si Si O Si Si O O O O O O O O O O O Si O O Si Si O O Hf Hf O O O Hf Hf O O O O Hf Hf O Hf O Hf Hf O O O O O O O Hf Hf O O O O O O O O O Hf Hf O O O Hf Hf O O Hf O Hf O O O O Hf O Hf Hf O Hf Hf O O O O O Hf O Hf O O O O O O O O Ge Ge O Ge O O Ge", "tags": "000011001110110101010000001100001000010110110011101011110100011001001010111221221112122122212111212211112111122112121222212221112221122212121221111111111111", "positions_angstrom": [[2.664, 7.051, 7.595], [5.564, 3.476, 8.067], [6.219, 0.589, 7.097], [2.446, 10.055, 9.007], [4.083, 3.327, 11.826], [9.679, 10.428, 9.49], [6.163, 3.412, 6.566], [1.375, 8.033, 5.563], [7.217, 9.149, 13.112], [6.551, 6.638, 10.051], [8.866, 6.573, 12.752], [8.824, 4.387, 7.384], [4.867, 3.742, 13.194], [3.66, 0.714, 12.769], [7.292, 1.156, 8.209], [0.392, 5.266, 11.484], [5.41, 6.345, 6.073], [3.917, 7.169, 9.896], [6.736, 7.254, 5.764], [0.978, 8.833, 10.627], [0.376, 8.959, 7.814], [8.032, 5.595, 8.064], [9.531, 3.603, 8.625], [0.558, 3.048, 8.647], [3.46, 4.846, 8.645], [6.916, 9.828, 6.362], [5.153, 0.021, 12.913], [7.136, 10.43, 10.69], [0.179, 8.973, 6.216], [4.008, 6.889, 5.379], [3.392, 2.081, 8.667], [5.607, 4.732, 5.749], [1.042, 3.778, 11.54], [7.649, 8.38, 6.554], [3.836, 6.4, 8.522], [9.908, 4.815, 6.244], [5.872, 1.86, 6.1], [1.443, 8.991, 12.21], [5.21, 6.528, 7.671], [0.036, 9.236, 12.999], [8.854, 2.761, 11.897], [7.77, 8.082, 8.165], [5.233, 7.159, 10.817], [9.102, 6.642, 10.144], [9.162, 8.438, 5.917], [3.307, 0.58, 8.044], [7.845, 6.776, 9.116], [2.276, 7.824, 12.976], [-0.033, 2.813, 12.265], [0.934, 4.253, 6.138], [2.53, 3.861, 12.2], [4.21, 3.451, 8.931], [8.184, 0.687, 9.64], [3.241, 1.592, 14.05], [0.734, 9.662, 9.242], [6.313, 9.773, 11.948], [0.987, 2.714, 5.517], [4.726, 3.763, 10.443], [1.383, 4.032, 7.668], [1.86, 5.415, 5.505], [4.829, 0.07, 7.793], [1.236, 3.1, 10.084], [8.548, 2.016, 10.502], [2.594, 0.757, 6.59], [7.766, 3.491, 6.585], [3.903, 1.746, 11.545], [0.278, 0.039, 5.709], [2.464, 6.873, 5.975], [5.378, 8.672, 11.244], [0.528, 1.597, 7.898], [9.318, 5.704, 11.443], [1.073, 1.298, 6.368], [2.591, 6.612, 16.502], [7.651, 7.163, 18.954], [8.59, 8.977, 18.336], [2.398, 8.798, 21.991], [0.927, 8.801, 20.597], [4.25, 8.796, 16.138], [8.898, 8.809, 20.39], [2.4, 1.796, 21.99], [6.29, 9.161, 15.074], [10.248, 10.375, 18.637], [4.867, 7.238, 18.593], [1.252, 0.05, 22.411], [9.161, 3.546, 18.724], [2.399, 5.294, 21.988], [10.316, 3.548, 20.875], [10.309, 5.291, 16.921], [7.652, 5.3, 21.975], [3.697, 7.047, 22.361], [5.062, 7.049, 20.885], [0.981, 10.323, 16.94], [3.696, 0.047, 22.366], [7.066, 5.479, 17.151], [1.403, 8.846, 15.508], [4.904, 6.094, 11.962], [8.899, 1.799, 20.393], [2.431, 10.278, 12.32], [0.93, 5.297, 20.592], [5.06, 0.048, 20.888], [3.112, 3.514, 14.655], [8.202, 2.071, 13.189], [7.61, 0.132, 18.547], [3.782, 3.053, 16.364], [3.644, 8.802, 20.405], [1.163, 3.944, 14.776], [10.152, 7.011, 18.747], [0.077, 1.065, 15.68], [5.834, 2.702, 18.319], [6.174, 8.8, 20.592], [5.063, 3.548, 20.884], [7.712, 2.09, 18.52], [5.178, 7.558, 14.236], [6.176, 1.797, 20.598], [8.802, 4.56, 14.619], [10.317, 7.049, 20.874], [3.745, 8.98, 18.117], [8.949, 7.052, 22.343], [6.506, 0.046, 22.41], [7.651, 8.8, 21.976], [8.902, 5.301, 20.39], [3.117, 7.598, 14.831], [1.252, 3.549, 22.412], [8.947, 0.051, 22.353], [3.648, 1.795, 20.404], [1.794, 8.641, 18.108], [9.623, 8.501, 14.553], [5.691, 0.477, 15.835], [7.654, 1.798, 21.981], [10.314, 0.051, 20.878], [3.696, 3.544, 22.36], [4.654, 1.479, 17.199], [8.8, 5.439, 18.297], [6.176, 5.3, 20.59], [6.507, 3.552, 22.406], [1.254, 7.046, 22.406], [4.912, 10.48, 18.735], [8.947, 3.55, 22.346], [0.81, 7.22, 17.01], [3.648, 5.295, 20.404], [8.78, 1.44, 15.02], [0.93, 1.8, 20.596], [6.508, 7.05, 22.404], [7.927, 7.37, 14.964], [6.83, 8.501, 16.98], [3.759, 5.536, 14.498], [8.434, 4.333, 11.596], [2.843, 0.411, 17.323], [7.996, 2.24, 16.57], [7.758, 5.901, 14.02], [5.296, 5.738, 13.604], [9.804, 8.684, 16.689], [10.403, 5.013, 15.176], [8.274, 10.048, 15.135], [0.228, 6.725, 14.899], [6.373, 6.968, 17.75]]}, "run_times": ["melt and quench of 2 cells with the learned potential PET-MAD, 64 runs (156 atoms): 2,518 to 5,607 s each on 4 vCPUs (AMD EPYC, Intel Xeon).", "r²SCAN relaxation, 128 runs (156 atoms): 89 to 1,239 s each on 16 vCPUs (AMD EPYC, Intel Xeon).", "HSE06 single point, 3 runs (156 atoms): 444 to 1,556 s each on 16 vCPUs (AMD EPYC, Intel Xeon)."]}